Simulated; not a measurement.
{"formula": "RbPbMoO5", "space_group": "C2/c", "property": "optical response and colour of a metal", "method": {"name": "r²SCAN", "program": "dft", "known_error": "In our tests on 21 metals, its reflectance near 633 nm missed the measured one by 4 percentage points in the median, but by 19 to 28 in copper, TiN and AuAl₂, and in an earlier test by 38 in VN."}, "notes": ["The spectrum is that of independent particles, without local fields or spin–orbit coupling. The free electrons' damping isn't calculated, but taken as 0.1 eV. The transitions between bands are smeared by 0.1 eV, and their lifetimes, which would smooth peaks and dips, are left out.", "A reflectance is a flat surface's at normal incidence, and the colour is that of its mirror reflection in daylight. They and ε are means over polarisations. The film is free-standing and has that mean ε, and the sunlight is AM1.5G. The sphere is far smaller than the wavelength, and a value for a range is a mean over photon energy. The dip is the lowest clear local minimum from 390 to 750 nm, and its place is only rough.", "Correlation, which makes the electrons of a narrow d band heavier, is left out, so the real plasma energies are probably lower."], "caution": "Some of these results are doubtful; see the notes after them.", "structure": {"cell": {"a": 7.783, "b": 10.48, "c": 8.073, "beta": 113.58}, "sites": [["Rb", "4e", 0, 0.3285, 0.25], ["Pb", "4a", 0, 0, 0], ["Mo", "4e", 0, 0.6858, 0.25], ["O", "4e", 0, 0.0573, 0.25], ["O", "8f", 0.0967, 0.2177, 0.6276], ["O", "8f", 0.1734, 0.414, 0.9042]], "relaxed_in": "r²SCAN", "starting_structure": "a calculated one from the Alexandria database"}, "values": {"unscreened_plasma_energy_of_free_electrons_eV": null, "polarisation_of_plasmon_and_onset": "none, as they are those of the mean ε", "lowest_plasmon_eV": null, "interband_onset_eV": null, "reflectance_percent": {"450 nm": 13, "550 nm": 9, "633 nm": 35, "650 nm": 37}, "permittivity_at_633_nm": {"ε1": 2.8, "ε2": 0.07}, "dip_in_reflectance": {"wavelength_nm": 570, "reflectance_percent": 9}, "interband_ε2": {"0.5 eV": 4.6, "0.75 eV": 0.77, "1 eV": 0.26, "1.25 eV": 0.12, "1.5 eV": 0.07, "2 eV": 0.05, "3 eV": 1.3, "5 eV": 3.3}, "colour_CIELAB": {"L*": 42, "a*": 23, "b*": -2, "C*": 23}, "sunlight_absorbed_by_an_opaque_piece_percent": 71, "daylight_through_a_10_nm_film_percent": 95, "width_of_hyperbolic_range_eV": 1.7, "absorption_of_a_small_sphere_in_water_um2_per_um3": {"400 to 700 nm": 4.1, "700 to 1350 nm": 18}, "mean_interband_ε2_from_800_to_2500_nm": 0.67}, "ground_state": {"method": "r²SCAN", "program": "dft", "energy_above_hull_meV_per_atom": 79, "magnetic_order": "none"}, "notes_on_the_results": {"notes": ["In this method it is a semimetal, whose few free carriers depend on how the Fermi level is smeared. Their plasma energy comes out about 1.3 eV (2.3 along c, 0.1 along b and 0.1 perpendicular to the bc plane), which is too rough to count as a value, and the plasmon gets none either.", "Up to 8 eV, the mean ε₂ of the transitions between bands has local peaks of 1.4 at 3.1 eV and 6.4 at 5.4 eV. It is already over 1 at 0.3 eV, the lowest energy that is looked at, so no onset is given. But it falls under 1 higher up. Counting only energies below 5 eV, it stays there longest from 0.71 eV, and that stretch ends at 2.58 eV.", "At 633 nm, by axis, ε is −0.39 + 0.10i along c, 4.1 + 0.02i perpendicular to the bc plane and 4.6 + 0.09i along b. Depending on the polarisation, the reflectance runs from 12 to 79%, a contrast of 67 points.", "Between 0.5 and 5 eV, a small sphere of it in water absorbs with its most prominent peak at 1.59 eV, where its cross-section for each volume is 253 μm² per μm³ and ε is −3.5 + 0.21i for the polarisation that absorbs most. The sphere's plasmon needs ε₁ near −3.5 and a small ε₂.", "From 0.3 eV, the lowest energy that is looked at, to 2.00 eV the crystal is hyperbolic: ε₁ is negative for one polarisation and positive for another, and in both larger in size than ε₂. The loss matters least at 1.40 eV, where ε is −6.0 + 0.33i along c and 3.9 + 0.02i perpendicular to the bc plane. Its upper end is set by the negative ε₁, and just beyond it ε is −0.05 + 0.10i along c.", "The remaining notes are on the crystal's structure and ground state.", "The ground state's bands, in r²SCAN, touch or overlap only slightly, and that functional can close a real gap."]}, "run_times": {"this_property": ["r²SCAN single point with independent-particle optics (16 atoms, 245 k-points, 165 bands, k·p interpolation between the k-points): 38 s on 16 vCPUs (AMD EPYC)."]}}